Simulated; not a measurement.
{"formula": "Ce10S19", "space_group": "P4_2/n", "property": "a calculation that gave no result", "of": {"calculation": "relaxation and ground state"}, "method": {"name": "r²SCAN", "program": "dft"}, "structure": {"origin_choice": 2, "cell": {"a": 8.93, "c": 15.991}, "sites": [["Ce", "4e", 0.75, 0.25, 0.1132], ["Ce", "8g", 0.0408, 0.1513, 0.378], ["Ce", "8g", 0.0554, 0.1464, 0.8982], ["S", "2a", 0.25, 0.25, 0.25], ["S", "4e", 0.75, 0.25, 0.4327], ["S", "8g", 0.0284, 0.6942, 0.2508], ["S", "8g", 0.0487, 0.1516, 0.0755], ["S", "8g", 0.0536, 0.148, 0.5628], ["S", "8g", 0.0774, 0.6136, 0.7501]], "relaxed_in": null, "starting_structure": "a calculated one from the Materials Project"}, "notes_on_the_results": {"notes": ["It was stopped before it finished."]}, "run_times": {"relaxation_and_ground_state": ["The learned potential PET-MAD, first guess at the structure, which DFT may not use (58 atoms): 22 s on 4 vCPUs (AMD EPYC).", "r²SCAN single point, 16 runs (58 atoms, spin-polarised): from 10 min to 86 min (both of those: 36 k-points, light settings) on 16 vCPUs, summing to 9.6 h.", "r²SCAN single point, 22 runs (58 atoms, spin-polarised): from 18 min to 3.5 h (both of those: 36 k-points, light settings) on 32 vCPUs, summing to 37 h.", "r²SCAN single point, 77 runs: from 13 s (58 atoms, 36 k-points, light settings) to 13 min (58 atoms, 36 k-points, spin-polarised, light settings) on 16 vCPUs, summing to 5.6 h.", "r²SCAN relaxation (58 atoms, 36 k-points, spin-polarised, 13 steps): 48 min on 16 vCPUs (AMD EPYC).", "r²SCAN relaxation, 3 runs (58 atoms, spin-polarised): from 40 min (36 k-points, 2 steps) to 3.1 h (64 k-points, 4 steps) on 32 vCPUs, summing to 5.2 h.", "r²SCAN relaxation, with its SCF unconverged, 3 runs (58 atoms, spin-polarised): from 9.2 min (36 k-points) to 19 min (64 k-points) on 16 vCPUs, summing to 42 min.", "r²SCAN single point, with its SCF unconverged, 24 runs (58 atoms, spin-polarised): from 9.8 min to 82 min (both of those: 36 k-points, light settings) on 16 vCPUs, summing to 15 h.", "Together these used 1877 vCPU-hours."]}}